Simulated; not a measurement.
{"formula": "CdSiAsP", "space_group": "Cc", "property": "spin–orbit splittings at the band edges", "method": {"name": "r²SCAN with spin–orbit coupling", "program": "dft", "known_error": "In our tests on 11 semiconductors with no atom heavier than tellurium, r²SCAN's split-off energies were typically 5% under the measured ones (in Carrier and Wei, arXiv:cond-mat/0403409), while its gaps are usually too narrow, and its spin splittings have had only one test against measurement (Sakano et al., arXiv:1205.3005)."}, "notes": ["The bands, and so the gap, were made self-consistent with spin–orbit coupling, with no atom moved.", "Coordinates of k are in the reciprocal axes of the conventional cell.", "The remaining notes are on the crystal's structure and ground state.", "The gap in r²SCAN is typically 20 to 30% too narrow, by our tests."], "caution": "Some of these results are doubtful; see the notes after them.", "values": {"r²SCAN_gap_without_the_coupling_eV": 1.46, "r²SCAN_gap_with_the_coupling_eV": 1.44, "valence_top_at": "near k = (0, 0.02, 0)", "conduction_bottom_at": "Γ", "valence_spin_splitting_meV": 7, "valence_spin_splitting_coefficient_α_eV_Å": 0.23, "conduction_spin_splitting_meV": 0, "conduction_spin_splitting_coefficient_α_eV_Å": 0.1}, "structure": {"cell": {"a": 8.217, "b": 8.213, "c": 6.694, "beta": 127.05}, "sites": [["Cd", "4a", 0, 0.1332, 0], ["Si", "4a", 0.0128, 0.38, 0.5], ["As", "4a", 0.1545, 0.1443, 0.7493], ["P", "4a", 0.1121, 0.3991, 0.251]], "relaxed_in": "r²SCAN", "starting_structure": "a calculated one from the Open Quantum Materials Database"}, "ground_state": {"method": "r²SCAN", "program": "dft", "energy_above_hull_meV_per_atom": 3, "magnetic_order": "none"}, "notes_on_the_results": {"notes": ["Without the coupling, the valence edge at Γ has three levels within 333 meV. With it, the second pair of levels there lies 276 meV lower than the first, and the third 422 meV lower. The closest fit to one threefold level has a split-off energy of 186 meV. That doesn't count as a value, since levels so far apart may be unrelated, and fit by chance.", "Without the coupling, the conduction edge isn't a threefold level that lies clear of the other bands, so it gets no split-off energy.", "Spins at the valence edge: the band's two branches lie 7.1 meV apart. The edge lies 0.016 Å⁻¹ from Γ, where time reversal makes them meet, and 1.1 meV higher than the band there. Near Γ they part by 2αk, with a linear coefficient α of 0.23 eV Å roughly across [0 0 1] and next to nothing along it. The spins turn the opposite way to k as k goes round the point, in Dresselhaus's pattern. Their component along any one axis makes up at most 50% of their squared length, with each direction of k weighted by its splitting squared. By the same measure, Rashba's pattern makes up 9%.", "Spins at the conduction edge: the band's two branches lie within 1 meV of each other. Near Γ they part by 2αk, with a linear coefficient α of 0.10 eV Å roughly across [1 0 2] and next to nothing along it. The spins turn the opposite way to k as k goes round the point, in Dresselhaus's pattern. Their component along any one axis makes up at most 55% of their squared length, with each direction of k weighted by its splitting squared. By the same measure, Rashba's pattern makes up 1%."]}, "run_times": {"this_property": ["r²SCAN+SOC single point with band energies (8 atoms, 60 k-points, with a search for the band edges over many further k-points): 28 s on 16 vCPUs (AMD EPYC)."]}}